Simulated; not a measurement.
{"material": "HfO2 with Ca on 6.25% of the cation sites and Mo on 6.25% of the cation sites, stress-free", "series": ["Fluorite oxides with 2 Ca on cation sites and 2 Mo on cation sites, in a cell of 32 formula units, stress-free: the host changes", "HfO2 with 2 X on cation sites and 2 Mo on cation sites, in a cell of 32 formula units, stress-free: the element X changes", "HfO2 with n Ca on cation sites and n Mo on cation sites, in a cell of 32 formula units, stress-free: the number n changes"], "method": "Plane-wave PAW DFT in our DFT code, with static nuclei, in a neutral periodic cell of 32 formula units, Hf28Ca2Mo2O64. Structures were searched with the learned potential PET-MAD, which also proposed the steps, and relaxed on r²SCAN+rVV10's forces at the k-point (¼, ¼, ¼). Values in r²SCAN, PBEsol and LDA are each relaxed again in that functional, on its own lattice, and HSE06's are single points on the r²SCAN+rVV10 structures. Energies, gaps and charges are taken on four k-points that include Γ, after a search for lower electronic states, which also tries spin in the main method, and in the others if the gap is narrow. A gap is between the last filled and the first empty level there, a defect's included. The smooth cutoff is centred at 570 eV, or 510 eV in HSE06. The cell's edges are free and its angles held, but for the monoclinic phase's own. The polar phase's long axis is a, its polar and spacer layers alternate along b, and its polar axis is c. Space groups are those of the pure oxides. Each phase was tested for a plateau by relaxing its atoms further, towards 0.001 eV/Å, and then its cell if they moved, and any fall of over 0.5 meV per formula unit was kept. The cations are in one fixed quasi-random arrangement. Coordinations are Hoppe's effective ones, with their weighted bond lengths. The search for the tetragonal phase leans against forms in which Hf and Zr lose their eighth bond, and of two searches for a sevenfold phase, one that keeps it whole is preferred to one that half collapses. Two cells' levels are lined up by the mean electrostatic potential at their O atoms. There is no vibrational, surface or interface energy.", "known_errors": ["The checks against measurements give mean differences, for r²SCAN+rVV10 unless another method is named. Our marks were set beforehand. A value's is in brackets, and changes between compositions or stresses have to be within 50% of their size, with 80% going the right way.", "The polar phase's lattice constants, against measured ones of HfO2 with Ce, Y or Zr and of ZrO2: 0.6% off on 16 values (mark 1%). This met our marks.", "The HSE06 gap, against a film of Hf0.5Zr0.5O2: 6% too high on 1 value (mark 10%). This met our marks.", "The tetragonal phase's energy over the monoclinic's at 0 K, against the heats of that change in hot HfO2 and ZrO2: 28% too high on 2 values (mark 30%); the change is 98% off. This missed our marks.", "Whether the dopants with which one lab found a high remanent polarisation (Y, La, Sr, Ba, Nd, Sm and Er) favour polar over monoclinic HfO2, at 6.25%, more than those with a low one (Al, Ga, In, Mg, Co and Ni): 42 of 42 pairs go the right way. This met our marks. The order within either group wasn't tested.", "Which way HfO2's phases move with more Y, Sr, Ba, Mg or Ce, against experiment: 5 of 6 go the right way. This met our marks. The wrong one is Mg's.", "Other dopants weren't checked, nor the effects of vacancies or strain.", "VASP's r²SCAN+rVV10 differs by 6% on 23 energies (of 36 meV per formula unit on average).", "In undoped crystals, on 33 energies (of 47 meV per formula unit on average), the differences from the RPA are 6% for r²SCAN+rVV10, 33% for r²SCAN, 13% for PBEsol, 35% for LDA and 50% for HSE06.", "A doped cell's stress-free phases are searched twice, the second time harder. So a lower form may remain.", "Another quasi-random arrangement of the dopants changed 84 energies between phases by 24% on average, and 28 meV per formula unit at most."], "doubts": ["Some of these results are doubtful; see the notes after them."], "energy_over_the_polar_phase_meV_per_formula_unit": {"monoclinic (P2₁/c)": {"r²SCAN+rVV10": -30.3, "r²SCAN": -45.9, "PBEsol": -47.0, "LDA": -36.6, "HSE06": -52.3, "methods_agree_on_the_sign": "yes"}, "antipolar orthorhombic (Pbca)": {"r²SCAN+rVV10": -15.4, "r²SCAN": -10.7, "PBEsol": -12.4, "LDA": -15.0, "HSE06": -7.0, "methods_agree_on_the_sign": "yes"}, "tetragonal (P4₂/nmc)": {"r²SCAN+rVV10": 7.1, "r²SCAN": 5.3, "PBEsol": 7.0, "LDA": 8.8, "HSE06": -5.7, "methods_agree_on_the_sign": "no"}, "non-polar orthorhombic (Pbcn)": {"r²SCAN+rVV10": 50.3, "r²SCAN": 6.7, "PBEsol": 45.7, "HSE06": -19.2, "methods_agree_on_the_sign": "no among these, but there is no value in LDA"}}, "lowest_of_these": {"r²SCAN+rVV10": "monoclinic", "r²SCAN": "monoclinic", "PBEsol": "monoclinic", "LDA": "monoclinic", "HSE06": "monoclinic"}, "r²SCAN+rVV10_over_the_polar_phase_in_two_other_quasi_random_arrangements_searched_once_meV_per_formula_unit": [{"monoclinic": -42.7, "antipolar": -15.9, "tetragonal": -8.5}, {"monoclinic": -24.5, "antipolar": -18.1, "Pbcn": 37.3}], "changes": {"from": "HfO2, stress-free", "the monoclinic (P2₁/c) phase's energy over the polar phase's, in meV per formula unit": {"r²SCAN+rVV10": 13.9, "r²SCAN": 15.8, "PBEsol": 13.8, "LDA": 13.0, "HSE06": 17.0, "methods_agree_on_the_sign": "yes"}, "the antipolar orthorhombic (Pbca) phase's energy over the polar phase's, in meV per formula unit": {"r²SCAN+rVV10": 4.4, "r²SCAN": 5.3, "PBEsol": 4.3, "LDA": 3.6, "HSE06": 6.4, "methods_agree_on_the_sign": "yes"}, "the tetragonal (P4₂/nmc) phase's energy over the polar phase's, in meV per formula unit": {"r²SCAN+rVV10": -74.2, "r²SCAN": -77.4, "PBEsol": -68.3, "LDA": -59.5, "HSE06": -82.9, "methods_agree_on_the_sign": "yes"}, "the non-polar orthorhombic (Pbcn) phase's energy over the polar phase's, in meV per formula unit": {"r²SCAN+rVV10": -15.6, "r²SCAN": -13.7, "PBEsol": -16.9, "HSE06": -15.1, "methods_agree_on_the_sign": "yes among these, but there is no value in LDA"}, "the polar phase's gap, in eV": {"r²SCAN+rVV10": -2.85, "r²SCAN": -2.81, "PBEsol": -2.51, "LDA": -2.52, "HSE06": -3.01, "methods_agree_on_the_sign": "yes"}, "the polar phase's last filled and first empty levels, in eV": {"HSE06": [0.15, -2.87]}}, "phases": {"polar orthorhombic (Pca2₁)": {"search": "PET-MAD relaxed 51 starts, of which 51 kept this phase, and r²SCAN+rVV10 refined 2.", "r²SCAN+rVV10": {"a_b_c_A": [5.237, 5.027, 5.056], "volume_per_cation_site_A3": 33.28, "by_element": {"Ca": {"coordination": 6.7, "bond_A": 2.291, "bader_charge_e": 1.58}, "Hf": {"coordination": 6.6, "bond_A": 2.127, "bader_charge_e": 2.73}, "Mo": {"coordination": 6.1, "bond_A": 1.962, "bader_charge_e": 2.85}, "O": {"coordination": 3.3, "bond_A": 2.113, "bader_charge_e": -1.33}}, "mean_anion_shifts_from_fluorite_A": {"tetragonal_along_a": 0.353, "polar_along_c": 0.28, "antipolar_along_c": 0.277}, "rms_shift_from_the_pure_phase_A": 0.1}, "r²SCAN": {"a_b_c_A": [5.258, 5.041, 5.072]}, "PBEsol": {"a_b_c_A": [5.234, 5.027, 5.055]}, "LDA": {"a_b_c_A": [5.183, 4.985, 5.009]}, "gap_eV": {"r²SCAN+rVV10": 2.13, "r²SCAN": 2.17, "PBEsol": 1.87, "LDA": 1.85, "HSE06": 3.13}}, "monoclinic (P2₁/c)": {"search": "PET-MAD relaxed 51 starts, of which 51 kept this phase, and r²SCAN+rVV10 refined 2.", "r²SCAN+rVV10": {"a_b_c_A": [5.254, 5.094, 5.195], "angles_deg": [90.0, 90.0, 99.1], "volume_per_cation_site_A3": 34.31, "by_element": {"Ca": {"coordination": 6.6, "bond_A": 2.277, "bader_charge_e": 1.57}, "Hf": {"coordination": 6.6, "bond_A": 2.123, "bader_charge_e": 2.72}, "Mo": {"coordination": 6.1, "bond_A": 1.961, "bader_charge_e": 2.85}, "O": {"coordination": 3.3, "bond_A": 2.114, "bader_charge_e": -1.33}}}, "r²SCAN": {"a_b_c_A": [5.3, 5.12, 5.189], "angles_deg": [90.0, 90.0, 99.3]}, "PBEsol": {"a_b_c_A": [5.269, 5.102, 5.185], "angles_deg": [90.0, 90.0, 99.5]}, "LDA": {"a_b_c_A": [5.207, 5.053, 5.149], "angles_deg": [90.0, 90.0, 99.5]}, "gap_eV": {"r²SCAN+rVV10": 2.04, "r²SCAN": 2.02, "PBEsol": 1.76, "LDA": 1.78, "HSE06": 3.0}, "last_filled_and_first_empty_levels'_shifts_from_the_polar_phase_eV": {"HSE06": [0.01, -0.12]}}, "antipolar orthorhombic (Pbca)": {"search": "PET-MAD relaxed 51 starts, of which 51 kept this phase, and r²SCAN+rVV10 refined 2.", "r²SCAN+rVV10": {"a_b_c_A": [5.219, 4.999, 5.06], "volume_per_cation_site_A3": 33.0, "by_element": {"Ca": {"coordination": 6.8, "bond_A": 2.295, "bader_charge_e": 1.58}, "Hf": {"coordination": 6.7, "bond_A": 2.13, "bader_charge_e": 2.73}, "Mo": {"coordination": 6.5, "bond_A": 1.977, "bader_charge_e": 2.86}, "O": {"coordination": 3.3, "bond_A": 2.116, "bader_charge_e": -1.33}}}, "r²SCAN": {"a_b_c_A": [5.229, 5.015, 5.077]}, "PBEsol": {"a_b_c_A": [5.216, 4.999, 5.059]}, "LDA": {"a_b_c_A": [5.174, 4.955, 5.012]}, "gap_eV": {"r²SCAN+rVV10": 2.09, "r²SCAN": 2.09, "PBEsol": 1.82, "LDA": 1.82, "HSE06": 3.08}, "last_filled_and_first_empty_levels'_shifts_from_the_polar_phase_eV": {"HSE06": [-0.04, -0.09]}}, "tetragonal (P4₂/nmc)": {"search": "PET-MAD relaxed 59 starts, of which 59 kept this phase, and r²SCAN+rVV10 refined 4.", "r²SCAN+rVV10": {"a_b_c_A": [5.164, 5.101, 5.074], "volume_per_cation_site_A3": 33.41, "by_element": {"Ca": {"coordination": 7.5, "bond_A": 2.349, "bader_charge_e": 1.59}, "Hf": {"coordination": 6.6, "bond_A": 2.134, "bader_charge_e": 2.74}, "Mo": {"coordination": 4.3, "bond_A": 1.822, "bader_charge_e": 2.82}, "O": {"coordination": 3.1, "bond_A": 2.102, "bader_charge_e": -1.33}}, "rms_shift_from_the_pure_phase_A": 0.29, "share_of_Hf_and_Zr_with_eight_bonds_of_those_that_vacancies_allow": 0.54}, "r²SCAN": {"a_b_c_A": [5.185, 5.113, 5.085]}, "PBEsol": {"a_b_c_A": [5.157, 5.1, 5.073]}, "LDA": {"a_b_c_A": [5.106, 5.052, 5.03]}, "gap_eV": {"r²SCAN+rVV10": 2.48, "r²SCAN": 2.52, "PBEsol": 2.22, "LDA": 2.18, "HSE06": 3.51}, "last_filled_and_first_empty_levels'_shifts_from_the_polar_phase_eV": {"HSE06": [-0.07, 0.31]}}, "non-polar orthorhombic (Pbcn)": {"search": "PET-MAD relaxed 51 starts, of which 51 kept this phase, and r²SCAN+rVV10 refined 2.", "r²SCAN+rVV10": {"a_b_c_A": [5.705, 4.919, 5.199], "volume_per_cation_site_A3": 36.48, "by_element": {"Ca": {"coordination": 5.9, "bond_A": 2.272, "bader_charge_e": 1.59}, "Hf": {"coordination": 5.7, "bond_A": 2.075, "bader_charge_e": 2.73}, "Mo": {"coordination": 5.2, "bond_A": 1.891, "bader_charge_e": 2.89}, "O": {"coordination": 2.7, "bond_A": 2.058, "bader_charge_e": -1.33}}}, "r²SCAN": {"a_b_c_A": [5.759, 4.911, 5.229]}, "PBEsol": {"a_b_c_A": [5.724, 4.913, 5.203]}, "gap_eV": {"r²SCAN+rVV10": 2.53, "r²SCAN": 2.5, "PBEsol": 2.25, "HSE06": 3.55}, "last_filled_and_first_empty_levels'_shifts_from_the_polar_phase_eV": {"HSE06": [-0.27, 0.15]}}}, "r²SCAN+rVV10_structure_of_the_polar_phase": {"cell_A": [[10.475, 0.0, 0.0], [0.0, 10.055, 0.0], [0.0, 0.0, 10.112]], "fractional_positions": {"Ca": "0.0132 0.0081 0.0027; 0.5148 0.5023 0.4998", "Hf": "0.0179 0.0095 0.4993; 0.9837 0.2415 0.2510; 0.9860 0.2392 0.7496; 0.0125 0.5086 0.0011; 0.0145 0.5089 0.5002; 0.9822 0.7449 0.2550; 0.9797 0.7421 0.7515; 0.2331 0.0110 0.2457; 0.2320 0.0088 0.7505; 0.2620 0.2372 0.9924; 0.2689 0.2382 0.4970; 0.2317 0.5056 0.7542; 0.2695 0.7452 0.9959; 0.2628 0.7449 0.5028; 0.5162 0.0097 0.0016; 0.5141 0.0071 0.4946; 0.4897 0.2408 0.2543; 0.4841 0.2393 0.7504; 0.5159 0.5064 0.9988; 0.4871 0.7415 0.2497; 0.7366 0.0117 0.2492; 0.7395 0.0107 0.7557; 0.7680 0.2439 0.0028; 0.7677 0.2413 0.5022; 0.7327 0.5114 0.2508; 0.7321 0.5058 0.7491; 0.7695 0.7446 0.9998; 0.7638 0.7409 0.4985", "Mo": "0.2329 0.5121 0.2490; 0.4854 0.7372 0.7447", "O": "0.1375 0.1599 0.1315; 0.1205 0.1453 0.3752; 0.1322 0.1425 0.6224; 0.1293 0.1551 0.8666; 0.0703 0.4235 0.1934; 0.1894 0.4162 0.4173; 0.0686 0.4088 0.6782; 0.1844 0.4143 0.9346; 0.1468 0.6393 0.1329; 0.1144 0.6449 0.3762; 0.1372 0.6401 0.6261; 0.1136 0.6439 0.8793; 0.0750 0.9051 0.1965; 0.1878 0.9117 0.4342; 0.0705 0.9045 0.6757; 0.1933 0.9056 0.9216; 0.3827 0.1202 0.1245; 0.3697 0.0923 0.3731; 0.3828 0.1029 0.6235; 0.3703 0.0997 0.8752; 0.3090 0.3652 0.1869; 0.4284 0.3221 0.4238; 0.3183 0.3437 0.6749; 0.4291 0.3397 0.9307; 0.3817 0.6018 0.1279; 0.3474 0.6087 0.3650; 0.3889 0.6193 0.6372; 0.3691 0.6080 0.8733; 0.3265 0.8486 0.1666; 0.4349 0.8321 0.4320; 0.3239 0.8370 0.6860; 0.4427 0.8331 0.9170; 0.6332 0.1446 0.1245; 0.6178 0.1419 0.3741; 0.6330 0.1328 0.6259; 0.6139 0.1455 0.8771; 0.5642 0.4088 0.1779; 0.6927 0.4002 0.4176; 0.5732 0.4026 0.6954; 0.6849 0.4158 0.9355; 0.6308 0.6441 0.1192; 0.6250 0.6543 0.3686; 0.6293 0.6559 0.6346; 0.6071 0.6492 0.8684; 0.5674 0.9116 0.1822; 0.6831 0.9128 0.4353; 0.5570 0.8929 0.6886; 0.6833 0.9142 0.9340; 0.8751 0.1150 0.1332; 0.8695 0.1061 0.3774; 0.8865 0.1022 0.6265; 0.8597 0.1176 0.8701; 0.8266 0.3521 0.1746; 0.9410 0.3360 0.4347; 0.8192 0.3402 0.6783; 0.9388 0.3400 0.9312; 0.8881 0.6130 0.1247; 0.8681 0.6025 0.3758; 0.8807 0.6050 0.6240; 0.8628 0.5980 0.8761; 0.8177 0.8429 0.1791; 0.9316 0.8390 0.4323; 0.8127 0.8417 0.6788; 0.9254 0.8312 0.9193"}}, "notes_on_the_results": {"doubts": ["The cell that is listed as tetragonal is so only on average. It has distorted with the cell's own period, and only 54% of the Hf and Zr that could have eight bonds keep them. An undistorted tetragonal phase would lie higher.", "In LDA, the Pbcn phase relaxed to a structure nearer to the tetragonal phase. It ended 0.29 Å rms from the pure tetragonal phase, with 0 atoms over 0.7 Å from its sites, and 17% of the way to the monoclinic phase."]}, "run_times": ["one phase's search with PET-MAD, and its r²SCAN+rVV10 relaxations in our DFT code, 20 runs (96 atoms): 174 to 1,194 s each on 8 vCPUs (AMD EPYC, Intel Xeon).", "tighter r²SCAN+rVV10 relaxations of the phases in our DFT code, 13 runs (96 atoms): 55 to 788 s each on 8 vCPUs (AMD EPYC, Intel Xeon).", "r²SCAN+rVV10 single points in our DFT code, with a search for lower electronic states and Bader charges (96 atoms): 2,920 s on 8 vCPUs (Intel Xeon).", "the phases, bands and saddle relaxed again in r²SCAN, in our DFT code, with steps from PET-MAD (96 atoms): 3,056 s on 8 vCPUs (AMD EPYC).", "tighter r²SCAN relaxations of the phases in our DFT code (96 atoms): 860 s on 8 vCPUs (Intel Xeon).", "r²SCAN single points in our DFT code, with a search for lower electronic states (96 atoms): 1,259 s on 8 vCPUs (Intel Xeon).", "the phases, bands and saddle relaxed again in PBEsol, in our DFT code, with steps from PET-MAD (96 atoms): 2,232 s on 8 vCPUs (Intel Xeon).", "tighter PBEsol relaxations of the phases in our DFT code (96 atoms): 513 s on 8 vCPUs (Intel Xeon).", "PBEsol single points in our DFT code, with a search for lower electronic states (96 atoms): 277 s on 8 vCPUs (AMD EPYC 9755).", "the phases, bands and saddle relaxed again in LDA, in our DFT code, with steps from PET-MAD (96 atoms): 1,800 s on 8 vCPUs (Intel Xeon).", "tighter LDA relaxations of the phases in our DFT code (96 atoms): 644 s on 8 vCPUs (Intel Xeon).", "LDA single points in our DFT code, with a search for lower electronic states (96 atoms): 696 s on 8 vCPUs (Intel Xeon).", "HSE06 single points in our DFT code, with a search for lower electronic states, 3 runs (96 atoms): 69 to 86 s each on one H100.", "r²SCAN+rVV10 single points in our DFT code, with a search for lower electronic states, 3 runs (96 atoms): 242 to 687 s each on 8 vCPUs (AMD EPYC, Intel Xeon)."]}